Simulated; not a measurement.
{"formula": "InSeF", "space_group": "C2/m", "property": "band gap", "method": {"name": "HSE06, without phonons or spin–orbit coupling, but for the values that name the coupling", "program": "dft", "known_error": "In our tests on 150 semiconductors to which it gave 1 to 4 eV, HSE06 missed the measured gap by 0.3 eV on average, and was up to about 1 eV too narrow in ionic ones."}, "notes": ["Coordinates of k are in the reciprocal axes of the conventional cell."], "values": {"band_gap_eV": 1.86, "gap_type": "indirect", "valence_top_at": "zone-boundary point k = (1, 0, 0)", "conduction_bottom_at": "Γ", "least_direct_gap_eV": 2.24, "least_direct_gap_at": "Γ", "band_gap_with_spin_orbit_eV": 1.86}, "structure": {"cell": {"a": 12.078, "b": 3.847, "c": 5.948, "beta": 113.59}, "sites": [["In", "4i", 0.227, 0, 0.2445], ["Se", "4i", 0.4064, 0, 0.6829], ["F", "4i", 0.1838, 0, 0.8629]], "relaxed_in": "r²SCAN+rVV10", "starting_structure": "a calculated one from the Alexandria database"}, "ground_state": {"method": "r²SCAN+rVV10", "program": "dft", "energy_above_hull_meV_per_atom": 38, "band_gap_eV": 1.36, "magnetic_order": "none"}, "notes_on_the_results": {"notes": ["Spin–orbit coupling doesn't change the gap in r²SCAN on this structure, and so is taken not to change HSE06's.", "The remaining notes are on the crystal's structure and ground state.", "The crystal's relaxation began in space group P-1 with 6 atoms in the primitive cell, and ended within 0.03 Å of the higher symmetry of space group C2/m."]}, "run_times": {"this_property": ["HSE06 single point with band energies (6 atoms, 140 k-points, bands at 3 k-points): 20 s on 16 vCPUs (AMD EPYC).", "r²SCAN single point (6 atoms, 80 k-points): 7 s on 4 vCPUs (AMD EPYC).", "r²SCAN single point (6 atoms, 360 k-points): 3 s on one H100 GPU.", "r²SCAN single point with band energies (6 atoms, 80 k-points, bands at 250 k-points): 10 s on 16 vCPUs (AMD EPYC).", "r²SCAN single point with band energies, 3 runs (6 atoms, 80 k-points): from 7 s (bands at 15 k-points) to 11 s (bands at 29 k-points) on 4 vCPUs (Intel Xeon), summing to 26 s.", "r²SCAN+SOC single point with band energies (6 atoms, 80 k-points, with a search for the band edges over many further k-points): 9 s on 16 vCPUs (AMD EPYC).", "Together these used 13 vCPU-minutes and 3 s of an H100.", "Of these, the runs added for a study of the band edges with spin–orbit coupling (methods run: r²SCAN, r²SCAN+SOC) used 7.3 vCPU-minutes and 3 s of an H100.", "A calculation may also rest on runs that weren't added for it."]}}